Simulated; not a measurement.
{"property": "migration barrier of a dopant or an impurity", "host": "GaSb", "host_structure": "zinc-blende", "guest": "Zn", "defect": "interstitial Zn", "charge": 0, "unpaired_electrons": 0, "choice_of_charge": "A rough first look in r²SCAN tried the charges +2 and 0. This one was taken as the lowest of those over part of the gap. It needn't be the stable one at a given Fermi level.", "definition": "The highest point of the lowest path that was found on which the guest can travel without end in at least one direction, counted from the defect's lowest form (a form is a relaxed local minimum), at a fixed charge and spin. As for diffusion in equilibrium, the path needn't pass through that form, though a guest that starts there has to get out of it first. The guest may take a host atom's site while that atom stays beside it (within 3.3 Å for the lowest form, unless the path has a lower one, and about 4.7 Å on the way, or 0.3 Å more in the larger cell). It leaves out the energy to form the defect, and any trapping at others.", "method": "Plane-wave PAW DFT in our DFT code, on the host's r²SCAN lattice, with the supercell fixed and all atoms free. Forms were relaxed from many starts and joined by climbing-image elastic bands, in r²SCAN at 420 eV, in 64 sites with 2×2×2 k-points. The search then went on from its low forms and hops in 128 sites with one mean-value k-point. In all it took 87 relaxations and 43 bands in r²SCAN. r²SCAN's barrier is from single points on the deciding structures, at 520 eV with 2×2×2 k-points. HSE06's adds to each of those the change from r²SCAN to HSE06 in the 64-site cell, where both relaxed the forms and the bands. HSE06 had no search of its own. The barrier has no spin polarisation. Single points at 420 eV, with the searches' k-points, then tested the lowest form and the highest saddle against r²SCAN's triplet and, if that lay under 2.5 eV above, against a start with opposite spins. Warnings about magnetism can come from those. There is no zero-point, thermal, spin–orbit or added dispersion term.", "known_errors": "Against measured barriers of interstitials, r²SCAN missed 13 in covalent semiconductors, mostly silicon, by 0.11 eV on average (at worst 0.75 too low); 5 of H, Li and He in TiO₂, SnO₂ and In₂O₃ by 0.42 eV on average (at worst 1.15 too low); and 10 loosely measured ones, most in nitrides, by 0.43 eV on average (at worst 1.15 too low). HSE06 did about as well. None was of a halogen or in HfO₂, ZrO₂ or Al₂O₃, and a measured barrier can include trapping or be along a harder direction. The search can miss a lower form or path. A second one, with other random starts and twice the effort, moved 3 of 97 barriers by over 0.1 eV. VASP, on the same structures, came within 0.02 eV of 18 r²SCAN barriers of closed-shell defects in hosts with a gap, on average, and 0.11 at worst.", "doubts": ["Some of these results are doubtful; see the notes after them."], "migration_barrier_eV": {"r2SCAN": 1.33, "HSE06": 1.57}, "r2SCAN_barrier_is_for_travel": "in all three dimensions", "directions": {"about": "These are r²SCAN's as relaxed, and those by extent count from form A. Directions and planes are in the conventional cell, and stand for their equivalents, which together may span more dimensions than one path does. All but the lowest had a lighter search, and so are upper bounds.", "r2SCAN_barriers_by_extent_of_travel_eV": {"in all three dimensions": 1.22}, "if_it_never_rests_on_a_host_site": {"r2SCAN_barrier_eV": 0.75, "from_a_form_whose_r2SCAN_energy_is_eV": 0.47, "which_is": "Zn between the sites. Nearest to the guest are 4 Ga at 2.70 to 2.71 Å and 6 Sb at 3.07 to 3.14 Å."}}, "path": {"about": "Structures and energies here are r²SCAN's as relaxed, before the final single points, and energies count from form A. A letter stands for all of a form's copies by symmetry, and a hop may be taken either way. Up to five of the lowest forms are listed, with those on the path. Other atoms than those named may lie well off their sites.", "forms": {"A": {"r2SCAN_energy_eV": 0.0, "is": "Zn on a site of Ga, with a displaced Ga atom 2.6 Å from it. Nearest to the guest are 4 Sb at 2.56 to 2.72 Å and 1 Ga at 2.62 Å."}, "B": {"r2SCAN_energy_eV": 0.38, "is": "Zn on a site of Ga, with a displaced Ga atom 3.0 Å from it. Nearest to the guest are 4 Sb at 2.60 to 2.71 Å and 1 Ga at 2.96 Å."}, "C": {"r2SCAN_energy_eV": 0.47, "is": "Zn between the sites. Nearest to the guest are 4 Ga at 2.70 to 2.71 Å and 6 Sb at 3.07 to 3.14 Å."}, "D": {"r2SCAN_energy_eV": 0.66, "is": "Zn between the sites. Nearest to the guest are 4 Sb at 2.70 to 2.74 Å and 6 Ga at 3.09 to 3.13 Å."}, "E": {"r2SCAN_energy_eV": 1.31, "is": "Zn between the sites, with a displaced Sb atom 2.5 Å from it. Nearest to the guest are 1 Ga at 2.34 Å, 1 Sb at 2.53 Å and 2 Ga at 2.81 to 2.83 Å."}}, "hops": [{"hop": 1, "between": ["D", "C"], "largest_moves": "Zn by 2.7 Å", "r2SCAN_energies_along_it_eV": [0.66, 0.74, 1.02, 1.22, 0.95, 0.56, 0.49], "is_the_highest": true}], "a_sequence_of_hops_that_repeats": [1, 1], "at_the_highest_saddle": "Nearest to the guest are 3 Ga at 2.61 to 2.65 Å and 3 Sb at 2.68 to 2.70 Å.", "r2SCAN_top_of_the_lowest_path_found_that_passes_through_A_as_relaxed_eV": 1.47}, "r2SCAN_as_relaxed_by_sites_in_the_supercell_eV": {"64": 1.14, "128": 1.22, "64, for the larger cell's form and saddle": 1.14}, "structures": {"about": "The cells are the host's r²SCAN ones. The atoms are those within 4.5 Å of the guest, in Å from it, as r²SCAN relaxed them. The saddle needn't lie beside the lowest form.", "space_group": "F-43m (216)", "conventional_cell_ang": [[6.132, 0.0, 0.0], [0.0, 6.132, 0.0], [0.0, 0.0, 6.132]], "supercell_ang": [[0.0, 12.265, 12.265], [12.265, 0.0, 12.265], [12.265, 12.265, 0.0]], "lowest_form": ["Zn 0.00 0.00 0.00", "Sb -1.47 1.48 1.48", "Ga 1.51 -1.51 -1.51", "Sb 1.61 1.49 -1.60", "Sb 1.61 -1.60 1.49", "Sb -1.49 -1.61 -1.61", "Ga -2.98 2.98 -0.07", "Ga -2.98 -0.07 2.99", "Ga 0.07 2.99 2.99", "Ga 0.09 2.99 -3.16", "Ga 0.09 -3.16 2.99", "Ga -2.99 -0.09 -3.16", "Ga -2.99 -3.17 -0.08", "Ga 3.17 3.00 -0.08", "Ga 3.17 -0.08 3.00"], "highest_saddle": ["Zn 0.00 0.00 0.00", "Ga 2.38 -0.75 0.75", "Ga -0.79 2.41 0.77", "Ga -0.79 -0.77 -2.41", "Sb -2.38 0.88 -0.88", "Sb 0.89 -2.38 -0.90", "Sb 0.89 0.90 2.38", "Sb -2.20 -2.21 2.21", "Ga -0.71 -3.80 0.70", "Ga -0.71 -0.70 3.80", "Ga -3.81 -0.72 0.72", "Ga 2.31 2.33 -2.33", "Sb 3.86 0.81 -0.81", "Sb 0.79 0.80 -3.87", "Sb 0.79 3.87 -0.80"]}, "notes_on_the_results": {"doubts": ["At the lowest form or the saddle a carrier is only weakly bound, and spreads over much of the supercell."]}, "warnings_in_any_run_including_those_set_aside": {"cutoff_below_recommended": "The cutoff of 420 eV is below the recommended 500 eV.", "neb_end_point": "The last end point has a residual force of 0.118 eV/Å, so the barrier from this end point is underestimated.", "lost_moment": "An atom or the cell lost its initial magnetic moment.", "gap_may_close": "The band gap may be spurious or overestimated because this calculation uses exact exchange with too few k-points."}, "run_times": ["a first look at one charge, with several r²SCAN relaxations side by side, in our DFT code (65 atoms): 642 s on 16 vCPUs (AMD EPYC).", "a stretch of the search, which is many r²SCAN relaxations and elastic bands, in our DFT code, 5 runs (65 to 129 atoms): 3,247 to 6,190 s each on 16 vCPUs (AMD EPYC).", "r²SCAN single point, in our DFT code, 2 runs (65 atoms): 81 to 84 s each on 16 vCPUs (AMD EPYC).", "r²SCAN single point, at the higher cutoff and on the finer mesh, in our DFT code, 2 runs (129 atoms): 204 to 223 s each on 16 vCPUs (AMD EPYC).", "relaxations in r²SCAN and then in HSE06, in our DFT code (65 atoms): 386 s on 16 vCPUs (AMD EPYC).", "elastic bands in r²SCAN and then in HSE06, with their ends' relaxations, in our DFT code (65 atoms): 883 s on 32 vCPUs (AMD EPYC).", "HSE06 single point, in our DFT code (65 atoms): 1,284 s on 16 vCPUs (Intel Xeon).", "r²SCAN single points that test a closed shell against spin-polarised states, in our DFT code (129 atoms): 468 s on 16 vCPUs (AMD EPYC).", "r²SCAN and HSE06 single points that test a closed shell against spin-polarised states, in our DFT code, 2 runs (65 atoms): 1,927 to 2,513 s each on 16 vCPUs (AMD EPYC)."]}